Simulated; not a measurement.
{"formula": "Ca5Bi3F", "space_group": "I4/mcm", "property": "point defect", "of": {"defect": "Bi vacancy", "site": ["Bi", "8h", 0.3429, 0.8429, 0]}, "method": {"name": "DD-RSH-CAM supercell at one k-point, with the atoms held where r²SCAN+rVV10 left them after a search in PBEsol, and corrected for its size", "program": "VASP 6.6.1, with our DFT code for the band gap and the permittivities, our DFT code for the step to the valence-band top, and pydefect 0.10.1 for the correction", "known_error": "Seven anion vacancies' levels were 0.2 eV from measured ones on average. Any check of this hybrid's levels against measurement, here or in the notes, used r²SCAN's step from the supercell's highest filled level to the valence-band top. None was repeated with the hybrid's own step, which is used here. That step is calculated in our DFT code, and is taken to be the same in VASP."}, "notes": ["A shallow level's depth isn't the hybrid's own, since the model takes its mass and permittivity from the study in r²SCAN. In our tests on seven alkali halides, DD-RSH-CAM's gap was within 0.45 eV of the measured one in five, and 0.8 and 1.3 eV too wide in the two fluorides. So this gap may be too wide, and levels may lie nearer one edge or both than is given.", "The remaining notes are on the crystal's structure and ground state.", "Without spin–orbit coupling, the gap in r²SCAN+rVV10 of a compound of Pb, Bi or Po can be far wider than the real one, as it is in PbTe and Bi₂Te₃.", "With spin–orbit coupling a gap in r²SCAN+rVV10 is usually too narrow, so it needn't be nearer the real one than the gap without."], "caution": "Some of these results are doubtful; see the notes after them.", "structure": {"cell": {"a": 8.601, "c": 13.937}, "sites": [["Ca", "4c", 0, 0, 0], ["Ca", "16l", 0.1466, 0.6466, 0.1421], ["Bi", "4a", 0, 0, 0.25], ["Bi", "8h", 0.3429, 0.8429, 0], ["F", "4b", 0, 0.5, 0.25]], "relaxed_in": "r²SCAN+rVV10", "starting_structure": "a guess, made by putting other elements into another crystal's structure, and relaxing or resizing it with learned potentials"}, "values": {"host_band_gap_eV": 0.42, "stable_charges": [2, 1, 0], "further_charges_may_be_stable": true, "transition_levels": [{"charges": "+2/+1", "above_valence_band_eV": 0.05, "below_conduction_band_eV": 0.37}, {"charges": "+1/0", "above_valence_band_eV": 0.42, "below_conduction_band_eV": 0.0, "kind": "shallow donor"}]}, "ground_state": {"method": "r²SCAN+rVV10", "program": "our DFT code", "energy_above_hull_meV_per_atom": 0, "magnetic_order": "none"}, "notes_on_the_results": {"notes": ["Those differ slightly, which adds to the error of any difference between the runs, and can by itself fail a check.", "Charges from +3 to +1 were calculated, in a supercell of 72 atoms whose images lie 12.2 Å apart. There, at one mean-value k-point, away from Γ, VASP relaxed seven defect structures with PBEsol, and then, with r²SCAN+rVV10, the best at each charge that the defect held. A relaxation stops, often at its first step in the second functional, once it is predicted to gain under 4 meV more in the first or 8 meV in the second, and that gain is counted. One that runs out of steps may have up to 50 meV left. The size correction (after Kumagai and Oba) uses a static permittivity of 18 to 25 by axis, from our DFT code's perturbation theory with r²SCAN. That functional gives this crystal a direct gap of only 0.48 eV, so the permittivity is a rough one, from a coarse k-mesh that avoids the points of high symmetry. Of two sites it is on the one that is lowest at a charge of +3, by 0.40 eV in PBEsol. Its other charges were started only there, and on another site its levels may differ.", "VASP then ran DD-RSH-CAM on two of the defect's structures and on the perfect cell, with the atoms held. Those are the states that were stable in r²SCAN or might become so, and the hybrid hasn't tested any other charge. The valence-band top is the perfect cell's highest level, moved by DD-RSH-CAM's own step from its k-point to the true top, and the gap of 0.4 eV is DD-RSH-CAM's by our DFT code. Spin–orbit coupling is left out, and may narrow that gap by up to about 1 eV. The step from the perfect cell's highest filled level to the valence-band top is 0.39 eV, by two DD-RSH-CAM runs in our DFT code on r²SCAN+rVV10's structures: the perfect supercell at its one k-point, and the crystal's own cell on a k-mesh. Having only one k-point shifts that level, usually downwards through the exact exchange, and counting the step from it cancels that error. DD-RSH-CAM's share of exact exchange falls from 100% at short range to 9% at long range, which is the inverse of the crystal's electronic permittivity, and is half way between at 0.4 Å.", "As the Fermi level rises through the gap, the defect's charge goes from +2 to +1, then 0. (+2/+1) lies 0.05 eV above the valence-band top and 0.37 eV below the conduction-band bottom. (+1/0) is shallow: no supercell had that charge, and a hydrogen-like model with a calculated band mass of 0.18 free-electron masses binds it by under 0.01 eV. No negative state was found to be stable in the gap.", "Counting from the valence-band top, the study from r²SCAN+rVV10's energies, in HSE06's gap of 0.4 eV, has (+2/+1) at 0.05 eV; (+1/0) shallow, under 0.01 eV from the conduction-band bottom by a hydrogen-like model. That puts (+2/+1) 0.38 eV below HSE06's conduction-band bottom.", "At a charge of +2, with one unpaired electron and 58% of the atoms' spin on four Ca and four Bi, its 8 nearest Ca (at first 3.10 to 3.28 Å away) move about 0.1 Å outwards. At a charge of +1, its 8 nearest Ca (at first 3.10 to 3.28 Å away) move by under 0.05 Å on average.", "No run was made at a charge of 0, so a deeper state there isn't ruled out. No run was made at a negative charge, since the search stops where PBEsol shows no level of the defect's own for more electrons, so such a state isn't ruled out. That near the valence-band top, and at so high a charge, (+2/+1) may not lie in the gap at all, given the error of the correction for the cell's size."]}, "run_times": {"this_property": ["Our DFT code, r²SCAN DFPT permittivity and Born charges with their ground state (18 atoms, 75 k-points, further k-points of its own for the field's response): 96 s on 16 vCPUs (AMD EPYC).", "Our DFT code, RPA@r²SCAN dielectric matrix at one q-point with its ground state (18 atoms, 1 k-point, 2,151 empty bands, 100 eV screening cutoff): 68 s on 16 vCPUs (AMD EPYC).", "Our DFT code, DD-RSH-CAM single point (18 atoms, 32 k-points): 3.2 min on 16 vCPUs (AMD EPYC).", "Our DFT code, DD-RSH-CAM's screened stand-in single point with band energies (18 atoms, 32 k-points, bands at 1 k-point): 2.9 min on 16 vCPUs (AMD EPYC).", "Our DFT code, r²SCAN single point, 2 runs (18 atoms): 12 s (16 k-points) and 19 s (75 k-points) on 4 vCPUs (AMD EPYC).", "Our DFT code, r²SCAN single point with band energies (18 atoms, 75 k-points, bands at 49 k-points): 19 s on 16 vCPUs (AMD EPYC).", "Our DFT code, r²SCAN single point with band energies (18 atoms, 75 k-points, bands at 3 k-points): 18 s on 4 vCPUs (AMD EPYC).", "Our DFT code, HSE06 single point with band energies (18 atoms, 32 k-points, bands at 1 k-point): 2.6 min on 16 vCPUs (AMD EPYC).", "Our DFT code, r²SCAN single point with band energies (18 atoms, 75 k-points, bands at 4 k-points): 16 s on 4 vCPUs (AMD EPYC).", "Our DFT code, r²SCAN DFPT permittivity and Born charges with their ground state (18 atoms, 16 k-points): 2.9 min on 16 vCPUs (AMD EPYC).", "Our DFT code, r²SCAN DFPT Γ-point phonons with their ground state (18 atoms, 16 k-points): 18 min on 16 vCPUs (AMD EPYC).", "pydefect, finite-size charge corrections, 12 runs: 2 to 3 s each on 4 vCPUs (AMD EPYC), summing to 30 s.", "Our DFT code, DD-RSH-CAM single point of the perfect supercell for the step to the valence-band top (72 atoms, 1 k-point): 34 s on 16 vCPUs (Intel Xeon).", "Our DFT code, DD-RSH-CAM single point with band edges for the step to the valence-band top (18 atoms, 64 k-points): 53 s on 16 vCPUs (Intel Xeon).", "Its runs, timed or not, include those on the perfect crystal, and the semilocal search for the defect's structures."]}}